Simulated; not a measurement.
{"film": "Ni", "face": "Ni(111)", "precursor": "Ni(dmap)2", "co_reactants": ["Al(CH3)3"], "abbreviations": {"Hdmap": "1-dimethylamino-2-propanol, C5H13NO", "dmap": "1-dimethylamino-2-propoxide, C5H12NO"}, "about": "A calculated cycle of thermal atomic layer deposition (ALD), in growth on one face of the film itself, so it says nothing of nucleation on another material. Its values are calculated, and use a measurement only where they say so. The precursor and the process may never have been tried, and volatility wasn't calculated. * marks an adsorbed species, (g) a gas and (s) a solid. Formulas show which atoms are joined, and no multiple bonds.", "caveat": "In rev-vdW-DF2's tests of this slab with Cl, CO and an adatom, a finer k-mesh than the energies' moved an energy of adsorption by up to 0.01 eV (0.8%), a wider cell (where the site was the same) by 0.007 eV (0.4%), and more held layers by 0.01 eV (0.6%), where the percentages are of those energies' mean size. r²SCAN+rVV10 makes the clean slab a stronger magnet than rev-vdW-DF2 does (0.81 μB an atom against 0.65), and can stand apart on it: counted from CH₄ and H₂, it puts a C atom 0.48 eV higher, against at most 0.13 on the pure metals without spin.", "series": ["Thermal ALD on Ni(111) with Al(CH3)3, in which the metal's precursor changes", "Thermal ALD on Ni(111) from Ni(dmap)2, in which the co-reactant changes", "Thermal ALD from Ni(dmap)2 and Al(CH3)3, in which the film or its face changes"], "conditions": "Ni(dmap)2 at 10 Pa for 2 s, then Al(CH3)3 at 100 Pa for 10 s, each followed by 5 s in vacuum. Single Al(CH3)3 units are in equilibrium with larger molecules, which are taken to land as such units with no barrier.", "method": {"slab": "The slab was cut from the crystal at rev-vdW-DF2's lattice (a = 3.497 Å), and is 6.1 Å thick, with its lowest 50% of atoms held. It's a magnet in rev-vdW-DF2, with up to 0.7 μB on an atom, and the learned potentials that proposed its structures take no spin.", "dft": "Plane-wave PAW DFT in our DFT code. Each adsorbed fragment and each step was calculated alone on a slab about 11 to 14 Å wide. Learned potentials proposed poses and paths, and rev-vdW-DF2 gave the structures and the adsorbates' harmonic vibrations. r²SCAN+rVV10, optB88-vdW and RPBE are single points on those. optB88-vdW is close kin to rev-vdW-DF2, so their agreement shows little. RPBE has no dispersion, and can leave a molecule unbound on those structures, which acts as a false barrier to its landing, so its kinetics means little for bulky precursors.", "network": "The steps were listed by rule: the loss of each ligand, the scissions of small fragments, chosen transfers of H and of ligands, and the ways to volatile products. A step outside that list may be faster. A metal complex or silane that any of our cycles doses is taken only in the pose in which it lands, even where a step makes it on the face. Some have a form that is lower by 0.2 to about 2 eV, so such a step can be far too slow. A larger ligand breaks down only by the one or two routes that a rough search with the learned potential PET-MAD found easiest, and takes H in one order. That choice matters: for one Ru precursor, adding other cycles' carbon fragments cut the growth 7 to 600 times, and the precursor's own deposition thousands of times. The co-reactant by itself runs on all this cycle's steps, which depend on the precursor's ligands, so its own deposit, and whether growth counts as self-limited, can differ greatly between cycles on one face.", "rates": "Harmonic transition-state theory, on the adsorbates' own modes less a saddle's lowest, with those under 50 cm⁻¹ raised to that, and ideal gases with their full entropy. There's no tunnelling, and equivalent paths count once. Diffusion and a molecule's landing in its adsorbed state are assumed to have no barrier. An atom joins or leaves a solid, with no barrier, as a bare adatom. On a flat face a lone one usually lies well above the solid, so the last ligand may leave more easily at a real step or island. A metal atom can also do so with one of the face's O, as at a kink, and in a further run with one halogen. Either can give etching, which may or may not be real. Where DFT's layers of a compound film's own elements, or of Al or Zn, gather into islands, atoms also pass straight between those and the solids, which can speed etching as well as growth, though a step's values are a lone adatom's. Other atoms first have to leave theirs.", "simulation": "Our own mean-field rate equations, with 15 sites a nm² and nothing fitted to measurements, ran from the clean face for up to 100 cycles. Residues can go on building up for thousands, so even a growth that isn't marked as still changing may later fall, or stop. By-products never return, one with a metal, Si or B but no C or H leaves no faster than its vapour pressure in that functional allows (where it isn't also a reactant, and the calculated solids and 100 Pa of O2 can make it up; RPBE's is often many powers of ten above the others', and can give false etching), and the face keeps its structure. In a cycle, residues stay on top and block the face, and a solid that their chemical potentials favour is only noted. The precursor was also run by itself, on the steps that all its cycles on this face share, and once more with its metal's carbides, nitrides, oxides and phosphides free to grow and one atomic layer of the film within reach. Any carbon of its own can also become graphite, with no barrier, in a third such run, and in no other. In those three its own O, and its N except on a nitride, are crowded as its other fragments are. No other solid has a surface of its own, so the model can miss the growth of an oxide that ends a real window. The cycles ended sooner only where they repeated exactly, or were very slow to integrate. Any others are marked as still changing if their deposit varied by over 5% plus 0.005 atoms a nm² in the last 30, unless they swing. A swing's mean can depend on the time steps. Bare foreign adatoms that are under 1e-20 a site name no solid, unless the face also holds islands of them, or bare carbon chains.", "crowding": "A fragment's binding weakens as in DFT's layers of it, or of one with the same two or more atoms other than H, and steeply beyond the densest, which a small cell can make too sharp for a large ligand. Any other, and NH3, is raised by the layer's spreading pressure times its van der Waals footprint, and if it's volatile by at most its binding. Any attraction in DFT's layers is left out, unless single atoms gather into islands. A gas with a calculated vapour pressure counts as volatile above 1e-4 Pa, a sharp switch that can itself start or stop the growth. Only this cycle's own layers lend their curves, so another cycle on this face may crowd the same fragment differently. A molecule that may lie on top of the layer takes almost no room, so one that evaporates slowly can pile up past a layer. A metal complex's saddle is raised as its reactants are, and any other by the mean of its two sides. There are no hydrogen bonds between unlike species, so NH3 and H2O are hindered too much. In 5678 of our rev-vdW-DF2 calculations of a fragment or a saddle in a layer of another, made after this rule was chosen, the mean rise was 0.52 eV, and 0.80 eV by this rule, whose mean error was 0.50 eV (77% of the rises' mean size). 40% of those layers were of O, CO, Cl or F, and 75% on pure metals. A full layer can jam, since a step's products need their whole size in it, which can give a false lack of growth. Growth can be very sensitive to those sizes: making one residue 7% smaller cut one cycle's a hundredfold, and giving fragments that differ only in H their own sizes, in place of one, moved some onsets by over 200 K, in several functionals alike. The model also assumes that H crowds only H, that bare metal atoms crowd only each other, that a co-reactant's own O, N, halogen, Si, B, Al or Zn species crowd only each other (but for O beside a halide or oxide precursor), and that all the rest crowd each other. In DFT's layers those groups do crowd each other. The assumption stands in for a real layer's defects and for reactions on top of it, so the groups' amounts can add up to more than a real face holds. One further run has a single group. Where a layer was calculated in two cells, and its lone fragment binds more strongly in the wider one than in the narrower, that gain is left out, as is any smaller repulsion."}, "checks_against_measurements": ["This model missed our pass mark against published processes (70% of each outcome right, and temperatures within 50 K, better than guessing their median and 75% in order). So did an earlier version, whose cases guided its changes. It ran at its own doses, on flat faces, and is fitted to no case, but wasn't built blind to any. Growth counted, self-limited or not, at any temperature that the paper tried, unless one foreign solid stayed favoured. The figures are rev-vdW-DF2's. Its new cases are too few for a pass. Of 6 processes that grew the metal, it grew it in 3, but all of those are just old cases with one more dose. In 6 that grew an oxide or a nitride, it grew no metal, but nothing else either. For 7 precursors, its temperatures of decomposition were a mean 219 K from the published ones (42% of the absolute temperature; +162 K with its sign), or 120 K (23%; +40 K) if their carbon can become graphite, against 85 K for guessing their median. Many of the published ones are only upper bounds, and one is disputed. On the old cases, which are no test of the changes, it grew the metal in 19 of the 24 that did (RPBE in 4, and rev-vdW-DF2 in 2 if every adsorbate crowds every other), and wrongly in 3 of the 11 that didn't. It was off by 78 K (16%; +58 K) in 18 lowest reported temperatures of growth, against 47 K for guessing, and by 267 K (50%; +255 K) in 8 of decomposition, or 126 K (24%; +37 K) with graphite, against 86 K. Temperatures outside 50 to 650 °C count as those ends, and without graphite 9 of the 15 precursors didn't decompose below 650 °C. Most of the processes that grew the metal burn the ligands of Ru, Rh or Ir, and none confirms the model's growth from a chloride, or of a silicide or an aluminide.", "The model also missed our pass mark on published processes for Co, Cu, Ni, Pt, W and four nitrides, with no silicide or aluminide among them. They were listed beforehand, but the model was then changed after runs on closely related cycles, and a few weren't calculated. In rev-vdW-DF2 it grew the metal in 13 of 15 that did (7 if every adsorbate crowds every other, and 4 in RPBE), though two of those were only a Cu precursor's own decomposition. The count stayed at 13 until more of nitrogen's steps were added, which made it 14, but that came after these results had been seen, so the gain is no test. It grew the metal in just 2 of 12 more that had been set aside as poorer tests. It grew a conducting nitride in 2 of 10 that did, and only from 450 °C. Of 28 that gave an oxide, another nitride or nothing, it wrongly grew the conductor in 11 (4 with that crowding), and nothing in 14. With O₂ or O₃ as the only co-reactant, all 12 processes of Co, Cu, Ni and W really gave oxides, but it gave the metal in 7. It was off by a mean 122 K (23% of the absolute temperature; +89 K with its sign) in 11 lowest reported temperatures of growth, most of all on the nitrides, against 79 K for guessing their median. In 11 temperatures of decomposition, many only bounds and none on Cu or Ni, it was off by 264 K (51%; +264 K), or 135 K (26%; +84 K) with graphite, against 66 K. Those figures count as 650 °C the 2 that didn't grow below that, and the 7 that didn't decompose (1 with graphite).", "Against the tabulated enthalpies of 26 whole reactions of 12 precursors (halides, carbonyls and RuO₄), for each molecule of precursor, the mean absolute error was 1.57 eV (47% of the mean size) in rev-vdW-DF2, 1.59 (47%) in r²SCAN+rVV10, 1.94 (57%) in optB88-vdW and 1.76 (52%) in RPBE. Every one was too far uphill in every method, so the methods' spread doesn't show this error. VASP repeated three of them in all but RPBE, and was a further 0.05 to 0.36 eV uphill (2% to 13% of the error). In rev-vdW-DF2, 93 differences between them of over 0.3 eV (5.1 on average) were 15% off, and 95% had the right sign. So rev-vdW-DF2 missed our pass mark (0.5 eV and 15%). For 3 that burn two precursors' ligands, the mean absolute error was 5.53 eV (8.9% of the mean size) in rev-vdW-DF2, 4.46 (7.1%) in r²SCAN+rVV10, 5.67 (9.1%) in optB88-vdW and 4.88 (7.8%) in RPBE. So rev-vdW-DF2 missed our pass mark (the same).", "Against 15 barriers of small molecules on Ru, Rh, Ir and NiAl, derived from measurements (three are those of functionals that match molecular beams, one of them RPBE), the mean absolute error was 0.41 eV (46% of the mean size) in rev-vdW-DF2, 0.50 (55%) in r²SCAN+rVV10, 0.35 (39%) in optB88-vdW and 0.16 (18%) in RPBE. On average rev-vdW-DF2 put the 7 from the gas 0.56 eV (77%) too low, the 5 splittings on the surface 0.29 eV (31%) too low and the 3 recombinations 0.28 eV (22%) too high. In rev-vdW-DF2, 29 differences between them of over 0.2 eV (0.87 on average) were 58% off, and 86% had the right sign. So rev-vdW-DF2 missed our pass mark (0.2 eV and 25%, with differences under 50% off and 85% right in sign). RPBE met it. Trends between faces are barely tested. No measured case had a halogen, a precursor or a large ligand, or was on Mo or a silicide.", "Against 9 binding energies of H, O and small molecules on Ru, Rh and Ir, derived from measurements, the mean absolute error was 0.33 eV (29% of the mean size) in rev-vdW-DF2, 0.49 (43%) in r²SCAN+rVV10, 0.33 (29%) in optB88-vdW and 0.29 (25%) in RPBE. In rev-vdW-DF2, all of them were too strong. RPBE's error is mostly that of NH₃ and two alkanes, which it binds too weakly or not at all. In rev-vdW-DF2, 7 differences between them of over 0.2 eV (0.61 on average) were 25% off, and 100% had the right sign. So rev-vdW-DF2 missed our pass mark (0.2 eV and 25%, with differences under 50% off and 85% right in sign). Trends between faces are barely tested. No measured case had a halogen, a precursor or a large ligand, or was on Mo or a compound."], "this_network": {"fragments": 82, "steps": {"with a saddle": 124, "with no saddle on their lowest proposed path": 3, "with an estimated top": 2}, "layers": 19}, "how_steps_are_given": "Each functional's list is the reaction energy and the barrier (electronic, in eV), and log10 of the rate constant per second at 200, 300 and 400 °C. All are for the bare face, and count from reactants that lie apart, so crowding changes them. A rate is the constant times each reactant's coverage, and a landing's is for one site at its dose's pressure. The bonds and the prefactor are rev-vdW-DF2's, and the prefactor goes with the electronic barrier at 300 °C. The lists of fastest steps rank only scissions, chosen transfers and desorption, and not additions or most other reverse steps, which may be faster.", "cycle": {"simulation": "rev-vdW-DF2's at 400 °C", "outcome": "the cycles deposit an excess of the co-reactant's metal, with solid C favoured; the co-reactant by itself, from the clean face, goes on depositing its own metal; the precursor by itself deposits more if its residues can form Ni3C (which is unstable to its elements at 300 °C, and so stands for an impure film)", "route": "A closed route for one unit of film, which doesn't run at any useful rate. It's pieced together from the commonest steps in any of that simulation's cycles, with a preference for taking up a co-reactant and for ordinary by-products. On balance this route takes up no Al(CH3)3.", "net": {"reaction": "Ni(dmap)2(g) → Ni(s) + 2 CH3N(CH3)CH2C(CH3)O(g) + H2(g)", "electronic energy, and free energy at 200, 300 and 400 °C with each gas at 1 bar, in eV": {"rev-vdW-DF2": [1.03, -1.21, -1.61, -2.01], "r²SCAN+rVV10": [1.39, -0.84, -1.24, -1.64], "optB88-vdW": [1.13, -1.11, -1.51, -1.9], "RPBE": [0.17, -2.07, -2.47, -2.86]}, "agreement": "The functionals agree on the sign at 300 °C, where they differ by up to 1.23 eV, or 72% of its mean size.", "by_other_methods": {"about": "Enthalpy at 298 K, partly from measurement. The gases and the solid's free atoms are in each method, in Gaussians, with rev-vdW-DF2's vibrations. The atoms condense by their elements' measured enthalpies of sublimation (CRC Handbook, 2000), and a compound forms from its elements in rev-vdW-DF2. It has no spin–orbit coupling, whose lowering of a heavy atom would put deposition further downhill. No rate or simulation uses it. Against the tabulated enthalpies of 12 reductions of gaseous halides and oxides by H₂, the mean absolute error was 0.46 eV (20% of the mean size) in ωB97M-V, 0.55 (23%) in ωB97M(2) and 0.35 (15%) in CCSD(T). So ωB97M-V missed our pass mark (0.5 eV and 15%). On the 26 reactions by which the slabs' methods were checked, the mean absolute error was 0.72 eV (21% of the mean size) in ωB97M-V, 0.85 (25%) in ωB97M(2) and 0.32 (9.4%) in CCSD(T). On the 3 that burn ligands, the mean absolute error was 1.68 eV (2.7% of the mean size) in ωB97M-V, 1.68 (2.7%) in ωB97M(2) and 0.32 (2.1%) in CCSD(T) (on the 1 that gave a value). No scored case had Rh or Ir. The double hybrid ωB97M(2) can break down on Ni and Co complexes: it gives 4.0 eV for Ni(CO)4 → Ni + 4 CO, over twice CCSD(T)'s 1.9. No scored case had Co.", "enthalpy_at_25_°C_eV": {"CCSD(T)": 1.46, "ωB97M-V": 0.66, "ωB97M(2)": 1.64}}}, "doses": [{"dose": "Ni(dmap)2", "sum": "Ni(dmap)2(g) → Ni(s) + 2 CH3N(CH3)CH2C(CH3)O(g) + H2(g)", "steps": [{"step": "Ni(dmap)2(g) → Ni(dmap)2*", "rev-vdW-DF2": [-2.28, 0.0, 3.7, 3.7, 3.6], "r²SCAN+rVV10": [-2.98, 0.0, 3.7, 3.7, 3.6], "optB88-vdW": [-2.53, 0.0, 3.7, 3.7, 3.6], "RPBE": [0.22, 0.22, -3.9, -3.4, -3.0]}, {"step": "Ni(dmap)2* → Ni(CH3N(CH3)CH2C(CH3)O)(dmap)* + H*", "rev-vdW-DF2": [-0.42, 0.79, 7.4, 8.6, 9.5], "r²SCAN+rVV10": [-0.34, 1.04, 4.7, 6.4, 7.7], "optB88-vdW": [-0.31, 0.86, 6.6, 8.0, 9.0], "RPBE": [0.09, 0.63, 9.1, 10.0, 10.7], "bonds_at_the_saddle": "C–H 1.68 Å", "log10_prefactor": 15.6}, {"step": "Ni(CH3N(CH3)CH2C(CH3)O)(dmap)* → Ni(dmap)* + CH3N(CH3)CH2C(CH3)O*", "note": "Its lowest proposed path had no saddle. Any further barrier is the height of a pose on that path over the lowest one.", "rev-vdW-DF2": [0.13, 0.61, 7.5, 8.7, 9.6], "r²SCAN+rVV10": [0.05, 0.53, 8.3, 9.4, 10.2], "optB88-vdW": [0.16, 0.57, 7.9, 9.0, 9.9], "RPBE": [-0.26, 0.49, 8.8, 9.8, 10.5], "log10_prefactor": 14.1}, {"step": "Ni(dmap)* → Ni(CH3N(CH3)CH2C(CH3)O)* + H*", "rev-vdW-DF2": [0.11, 0.9, 5.8, 7.2, 8.2], "r²SCAN+rVV10": [0.34, 1.04, 4.4, 6.0, 7.2], "optB88-vdW": [0.17, 0.95, 5.3, 6.8, 7.8], "RPBE": [0.05, 0.99, 4.9, 6.4, 7.5], "bonds_at_the_saddle": "C–H 1.62 Å", "log10_prefactor": 15.1}, {"step": "Ni(CH3N(CH3)CH2C(CH3)O)* → Ni* + CH3N(CH3)CH2C(CH3)O*", "rev-vdW-DF2": [0.37, 0.68, 3.7, 4.9, 5.8], "r²SCAN+rVV10": [0.16, 0.35, 7.2, 7.8, 8.2], "optB88-vdW": [0.4, 0.71, 3.4, 4.7, 5.6], "RPBE": [1.12, 1.53, -5.4, -2.6, -0.6], "bonds_at_the_saddle": "Ni–O 2.56 Å", "log10_prefactor": 10.9}, {"step": "CH3N(CH3)CH2C(CH3)O* → CH3N(CH3)CH2C(CH3)O(g)", "times": "2", "rev-vdW-DF2": [1.6, 1.6, 3.7, 6.5, 8.5], "r²SCAN+rVV10": [2.11, 2.11, -1.7, 2.1, 4.8], "optB88-vdW": [1.68, 1.68, 2.9, 5.9, 7.9], "RPBE": [-0.38, 0.0, 13.0, 13.1, 13.1], "log10_prefactor": 20.6}, {"step": "2 H* → H2*, with no saddle by assumption", "note": "Many starts of H2* fell apart as they relaxed on the learned potential PET-MAD, so the simulation lets it split and rejoin with no saddle, beside any path that has one. DFT didn't test that.", "reaction_energy_eV": {"rev-vdW-DF2": 0.82, "r²SCAN+rVV10": 0.85, "optB88-vdW": 0.79, "RPBE": 0.76}}, {"step": "H2* → H2(g)", "rev-vdW-DF2": [0.26, 0.26, 11.8, 12.2, 12.4], "r²SCAN+rVV10": [0.35, 0.35, 10.9, 11.4, 11.7], "optB88-vdW": [0.2, 0.2, 12.5, 12.7, 12.9], "RPBE": [0.0, 0.0, 13.0, 13.1, 13.1], "log10_prefactor": 14.4}, {"step": "Ni* → Ni(s)", "reaction_energy_eV": {"rev-vdW-DF2": -1.17, "r²SCAN+rVV10": -1.26, "optB88-vdW": -1.11, "RPBE": -1.05}}]}]}, "competing_reactions": {"fastest_steps_of_each_reactant_and_ligand": {"Ni(dmap)2*": [{"step": "Ni(dmap)2* → Ni(CH3N(CH3)CH2C(CH3)O)(dmap)* + H*", "values": "as above"}, {"step": "Ni(dmap)2* → Ni(CH3N(CH2)CH2CH(CH3)O)(dmap)* + H*", "rev-vdW-DF2": [-0.37, 0.81, 5.6, 6.8, 7.7], "r²SCAN+rVV10": [-0.42, 0.89, 4.8, 6.2, 7.2], "optB88-vdW": [-0.21, 0.92, 4.5, 5.9, 6.9], "RPBE": [0.2, 1.14, 2.1, 4.0, 5.3], "bonds_at_the_saddle": "C–H 1.53 Å", "log10_prefactor": 14.0}, {"step": "Ni(dmap)2* + H* → Ni(dmap)* + Hdmap*", "note": "Its top is the highest of several saddles.", "rev-vdW-DF2": [0.39, 0.95, 4.1, 5.8, 7.0], "r²SCAN+rVV10": [0.66, 1.14, 2.0, 4.1, 5.5], "optB88-vdW": [0.41, 0.99, 3.7, 5.4, 6.7], "RPBE": [-0.14, 1.03, 3.2, 5.0, 6.3], "bonds_at_the_saddle": "Ni–O 1.96 Å, O–H 1.44 Å", "log10_prefactor": 14.1}, {"step": "Ni(dmap)2* → Ni(dmap)2(g)", "rev-vdW-DF2": [2.28, 2.28, -6.0, -1.9, 1.1], "r²SCAN+rVV10": [2.98, 2.98, -13.4, -7.9, -4.1], "optB88-vdW": [2.53, 2.53, -8.7, -4.0, -0.8], "RPBE": [-0.22, 0.0, 13.0, 13.1, 13.1], "log10_prefactor": 18.2}], "Al(CH3)3*": [{"step": "Al(CH3)3* → Al(CH3)* + 2 CH3*, with no saddle by assumption", "note": "Many starts of Al(CH3)3* fell apart as they relaxed on the learned potential PET-MAD, so the simulation lets it split and rejoin with no saddle, beside any path that has one. DFT didn't test that.", "reaction_energy_eV": {"rev-vdW-DF2": -0.92, "r²SCAN+rVV10": -0.88, "optB88-vdW": -0.76, "RPBE": -0.72}}, {"step": "Al(CH3)3* → Al(CH3)2* + CH3*", "note": "Its lowest proposed path had no saddle. Any further barrier is the height of a pose on that path over the lowest one.", "rev-vdW-DF2": [-0.44, 0.0, 12.9, 12.8, 12.6], "r²SCAN+rVV10": [-0.38, 0.0, 12.9, 12.8, 12.6], "optB88-vdW": [-0.37, 0.0, 12.5, 12.4, 12.4], "RPBE": [-0.39, 0.0, 12.3, 12.2, 12.2], "log10_prefactor": 12.8}, {"step": "Al(CH3)3* → Al(CH3)3(g)", "rev-vdW-DF2": [1.5, 1.5, 2.3, 5.0, 6.8], "r²SCAN+rVV10": [1.72, 1.72, -0.1, 3.0, 5.1], "optB88-vdW": [1.45, 1.45, 2.8, 5.4, 7.1], "RPBE": [0.16, 0.16, 13.0, 13.1, 13.1], "log10_prefactor": 18.1}], "dmap*": [{"step": "dmap* → CH3N(CH3)CH2C(CH3)O* + H*", "rev-vdW-DF2": [0.16, 0.87, 5.5, 6.9, 7.9], "r²SCAN+rVV10": [0.29, 1.0, 4.2, 5.8, 7.0], "optB88-vdW": [0.25, 0.97, 4.5, 6.1, 7.2], "RPBE": [0.39, 1.01, 4.1, 5.7, 6.8], "bonds_at_the_saddle": "C–H 1.50 Å", "log10_prefactor": 14.6}, {"step": "dmap* → CH3N(CH2)CH2CH(CH3)O* + H*", "rev-vdW-DF2": [0.04, 0.88, 5.1, 6.4, 7.4], "r²SCAN+rVV10": [0.11, 0.9, 4.9, 6.3, 7.3], "optB88-vdW": [0.13, 0.99, 3.9, 5.5, 6.6], "RPBE": [0.28, 1.08, 2.9, 4.6, 5.9], "bonds_at_the_saddle": "C–H 1.53 Å", "log10_prefactor": 14.2}], "CH3*": [{"step": "CH3* → CH2* + H*", "rev-vdW-DF2": [0.02, 0.65, 7.6, 8.6, 9.3], "r²SCAN+rVV10": [0.12, 0.74, 6.5, 7.7, 8.6], "optB88-vdW": [0.07, 0.69, 7.1, 8.2, 9.0], "RPBE": [0.12, 0.73, 6.7, 7.9, 8.7], "bonds_at_the_saddle": "C–H 1.74 Å", "log10_prefactor": 14.3}, {"step": "CH3* → CH3(g)", "rev-vdW-DF2": [2.19, 2.19, -6.0, -2.0, 0.7], "r²SCAN+rVV10": [2.16, 2.16, -5.6, -1.8, 0.9], "optB88-vdW": [2.07, 2.07, -4.7, -1.0, 1.5], "RPBE": [1.49, 1.49, 1.4, 4.0, 5.9], "log10_prefactor": 17.2}]}, "the_precursor_alone": {"about": "One dose and purge of the precursor on the clean face at 400 °C, in rev-vdW-DF2's simulation.", "gases_given_off_less_taken_up_per_nm2": {"CH3N(CH3)CH2C(CH3)O(g)": 92, "H2(g)": 63, "Ni(dmap)2(g)": -48, "HCN(g)": 3.1, "CO(g)": 2.8, "CO2(g)": 0.14, "C2H2(g)": 0.03}, "left_on_each_nm2": {"C2*": 4.7, "C*": 0.093}, "one_of_its_routes": "Ni(dmap)2(g) → Ni(s) + 2 CH3N(CH3)CH2C(CH3)O(g) + H2(g)", "steps": [{"step": "Ni(dmap)2(g) → Ni(dmap)2*", "values": "as above"}, {"step": "Ni(dmap)2* → Ni(CH3N(CH3)CH2C(CH3)O)(dmap)* + H*", "values": "as above"}, {"step": "Ni(CH3N(CH3)CH2C(CH3)O)(dmap)* → Ni(dmap)* + CH3N(CH3)CH2C(CH3)O*", "values": "as above"}, {"step": "Ni(dmap)* → Ni(CH3N(CH3)CH2C(CH3)O)* + H*", "values": "as above"}, {"step": "Ni(CH3N(CH3)CH2C(CH3)O)* → Ni* + CH3N(CH3)CH2C(CH3)O*", "values": "as above"}, {"step": "CH3N(CH3)CH2C(CH3)O* → CH3N(CH3)CH2C(CH3)O(g)", "times": "2", "values": "as above"}, {"step": "2 H* → H2*, with no saddle by assumption", "values": "as above"}, {"step": "H2* → H2(g)", "values": "as above"}, {"step": "Ni* → Ni(s)", "values": "as above"}]}, "by_thermodynamics": {"about": "Each reactant's most favourable overall reaction by itself or with the film, whatever its rate, among the calculated solids and this network's gases, by rev-vdW-DF2's free energy at 300 °C.", "Ni(dmap)2": {"reaction": "Ni(dmap)2(g) → Ni(s) + 3 C(s) + CO2(g) + N2(g) + 6 CH4(g)", "electronic energy, and free energy at 200, 300 and 400 °C with each gas at 1 bar, in eV": {"rev-vdW-DF2": [-3.19, -8.85, -9.89, -10.92], "r²SCAN+rVV10": [-3.03, -8.68, -9.73, -10.75], "optB88-vdW": [-3.25, -8.9, -9.94, -10.97], "RPBE": [-5.11, -10.76, -11.8, -12.83]}, "agreement": "The functionals agree on the sign at 300 °C, where they differ by up to 2.07 eV, or 20% of its mean size."}, "Al(CH3)3": {"reaction": "3 Ni(s) + Al(CH3)3(g) → Ni3Al(s) + 3/4 C(s) + 9/4 CH4(g)", "electronic energy, and free energy at 200, 300 and 400 °C with each gas at 1 bar, in eV": {"rev-vdW-DF2": [-3.02, -3.35, -3.42, -3.49], "r²SCAN+rVV10": [-2.99, -3.32, -3.39, -3.46], "optB88-vdW": [-2.85, -3.18, -3.26, -3.32], "RPBE": [-2.82, -3.14, -3.22, -3.28]}, "agreement": "The functionals agree on the sign at 300 °C, where they differ by up to 0.20 eV, or 6% of its mean size."}}, "decomposition_in_the_gas": {"method": "Single points in Gaussian bases in our DFT code, on PBE0-D3(BJ) structures, for the single steps that a search with the learned potential OrbMol-v2 found likeliest. Saddles have transition-state theory's rates, and bonds that break without one a ceiling, from rejoining at every collision. The rates are for 10 Pa of the vapour in 100 Pa of N2, and are forward ones alone, so less is lost where the products rejoin. Surfaces, chains and routes of several steps aren't counted, and can be far faster. Against 5 measured rates of silanes' and aluminium alkyls' eliminations at high pressure, the rates were off by a mean factor of 18.1 in ωB97M-V, 19.8 in PBE0-D3(BJ) and 86.0 in r²SCAN-D4. As free-energy barriers, in ωB97M-V, 8 differences between them of over 0.2 eV (0.68 on average) were 29% off, and 100% had the right sign. So ωB97M-V missed our pass mark (tenfold, with differences under 50% off and 85% right in sign). No transition metal's rate was checked, nor the slowing at low pressure. These rates aren't in the simulation.", "Ni(dmap)2": {"fastest_at_400_°C": "Ni(dmap)2 → NiH(dmap) + CH3N(CH3)CH2C(CH3)O", "doubts": ["Some of these results are doubtful; see the notes after them."], "log10 of the calculated channels' forward rate per second at 200, 300 and 400 °C": {"ωB97M-V": [-4.7, -1.4, 0.9], "PBE0-D3(BJ)": [-3.3, -0.3, 1.9], "r²SCAN-D4": [-3.3, 0.2, 2.5], "ωB97M(2)": [-8.7, -3.2, 0.1], "CCSD(T)": [-6.8, -1.6, 0.8]}, "notes_on_the_results": {"doubts": ["The total lacks Ni(dmap)2 → Ni(dmap)(CH3) + CH3N(CH3)CH2CHO, which has no rate but may be faster.", "The fastest channel, Ni(dmap)2 → NiH(dmap) + CH3N(CH3)CH2C(CH3)O, needs a change of spin, so its real rate may be lower by many powers of ten.", "ωB97M-V's energy of Ni(dmap)2 → NiH(dmap) + CH3N(CH3)CH2C(CH3)O is 44 kJ/mol below CCSD(T)'s 293 (both electronic), so the main value is unsure.", "The energy of Ni(dmap)2 → NiH(dmap) + CH3N(CH3)CH2C(CH3)O by ωB97M(2) lies 49 kJ/mol outside the other functionals' 243 to 262 (all electronic). Either side may be wrong."]}}, "Al(CH3)3": {"fastest_at_400_°C": "Al(CH3)3 → Al(CH3)2 + CH3", "log10 of a ceiling on the calculated channels' forward rate per second at 200, 300 and 400 °C": {"ωB97M-V": [-21.6, -14.8, -9.9], "PBE0-D3(BJ)": [-18.9, -12.6, -8.1], "r²SCAN-D4": [-17.6, -11.4, -7.1], "ωB97M(2)": [-21.1, -14.3, -9.6], "CCSD(T)": [-20.3, -13.7, -9.0]}}}}, "simulated_growth": {"about": "Simulated every 25 °C. Growth is the metal's atoms a nm² in the last cycle, and counts from 0.15. It's unlimited, as in chemical vapour deposition, if it's over 30 or if a dose of the precursor by itself still deposits over a quarter as much after 200 to 1,900 s of it, on the shared steps, which lack any traps or routes that this cycle's add. That deposit may then still be changing, by tenfold or more. What one reactant deposits otherwise is named at about that share, and etching is a net loss of the metal. Such rates assume an endless supply of gas. Self-limited growth needn't be saturated, since the cycle may clear the residues that stop a reactant by itself. A window is where growth is self-limited, the metal's share of the deposit is within 9 at.% of the film's, the precursor doesn't go on depositing with its residues, and no foreign solid is named. One is named only if it's favoured at the end of every dose (in unlimited growth, of the precursor's), among the elements and the incomplete set of compounds, nearly all binary, that were calculated. The face also has to hold over one atom a nm² of each of its foreign elements, even if only in whole ligands, so a solid may be favoured within a window too. Of several, the one that gains most for each of its atoms is named, though another may be more stable. All four functionals put every checked deposition from a halide, a carbonyl or RuO4 too far uphill, by about half of its enthalpy's mean size, so a lack of growth, or etching, may be false even where they agree.", "doubt": "With no Hubbard U, rev-vdW-DF2 forms NiO from its elements with a static energy of -1.50 eV, 40% less in size than r²SCAN+rVV10's -2.51, so it may miss an oxide. The precursor's carbon has no sink in the model's main runs, so any that stays shuts the face, and limits the growth by assumption. A lack of deposition by the precursor alone, or a window's upper end, is therefore no sign that it's stable. In the other limit, if its carbon can also become graphite with no barrier, which may be too easy, the precursor alone first goes on depositing at 150 °C in rev-vdW-DF2. Only bare C atoms and chains become graphite, so any other fragments can jam the face, and delay that by over 100 K.", "rev-vdW-DF2": {"outcomes": {"50 to 100 °C": "no growth of Ni, with solid Al2O3 favoured", "125 to 150 °C": "no growth of Ni, with solid C favoured", "175 °C": "no growth of Ni, with solid C favoured; the precursor by itself deposits more if its residues can form Ni3C (which is unstable to its elements at 300 °C, and so stands for an impure film)", "200 to 225 °C": "no growth of Ni, with solid C favoured; the co-reactant by itself, from the clean face, goes on depositing its own metal; the precursor by itself deposits more if its residues can form Ni3C (which is unstable to its elements at 300 °C, and so stands for an impure film)", "250 to 650 °C": "the cycles deposit an excess of the co-reactant's metal, with solid C favoured; the co-reactant by itself, from the clean face, goes on depositing its own metal; the precursor by itself deposits more if its residues can form Ni3C (which is unstable to its elements at 300 °C, and so stands for an impure film)"}, "°C": [100, 150, 200, 250, 300, 350, 400], "Ni in a cycle": [0, 0, 0, 0, 0.02, 0.026, 0], "Al in a cycle": [0, 0, 0.11, 1.9, 15, 82, 200], "Ni from the precursor alone, with no sink for its carbon": [0, 0, 0, 0.0098, 0.024, 0.048, 0.12], "the same if its residues can form solids": [0, 0, 0.37, 0.51, 0.67, 0.75, 0.88], "Ni from the precursor alone, if its residues can form solids, and its carbon graphite, with no barrier": [0, 0.19, 0.34, 0.46, 0.6, 0.7, 0.84], "atoms from Al(CH3)3 alone, in one dose after a long exposure of the clean face": [0, 0, 0.16, 2.0, 16, 83, 200], "C left in broken ligands by its first dose": [11, 11, 11, 9.6, 7.8, 8.6, 9.5], "at_225_°C_where_the_cycles_give_no_growth": {"left_on_each_nm2": {"Al*": 15, "Al(CH3)*": 8.3, "CHC*": 3.9, "C2*": 0.74}, "most_limiting_step": "C2H2* → C2H2(g), in the dose and purge of Al(CH3)3. Its barrier on the bare face is 2.83 eV. Made ten times faster both ways, it raises the growth a few cycles later from 2e-05 to 0.0045, the most of 23 tried that pile up no residue. Over the last 20 of 200 more cycles the mean growth is 0.0046 with that haste, and 2.2e-05 without."}}, "r²SCAN+rVV10": {"outcomes": {"50 to 100 °C": "no growth of Ni, with solid Al2O3 favoured", "125 to 150 °C": "no growth of Ni, with solid C favoured", "175 °C": "no growth of Ni, with solid AlN favoured", "200 °C": "no growth of Ni, with solid C favoured", "225 °C": "no growth of Ni, with solid C favoured; the co-reactant by itself, from the clean face, goes on depositing its own metal", "250 to 650 °C": "the cycles deposit an excess of the co-reactant's metal, with solid C favoured; the co-reactant by itself, from the clean face, goes on depositing its own metal"}, "°C": [100, 150, 200, 250, 300, 350, 400], "Ni in a cycle": [0, 0, 0, 0, 0, 0, 0], "Al in a cycle": [0, 0, 0.091, 1.2, 11, 59, 220], "Ni from the precursor alone, with no sink for its carbon": [0, 0, 0, 0, 0, 0, 0], "Ni from the precursor alone, if its residues can form solids, and its carbon graphite, with no barrier": [0.021, 0.028, 1.9, 11, 120, 1100, 7400], "atoms from Al(CH3)3 alone, in one dose after a long exposure of the clean face": [0, 0, 0.11, 1.3, 11, 60, 220], "C left in broken ligands by its first dose": [11, 12, 11, 9.3, 9.0, 9.1, 9.5], "at_225_°C_where_the_cycles_give_no_growth": {"left_on_each_nm2": {"Al*": 15, "Al(CH3)*": 8.3, "CHC*": 3.3, "C2*": 1.1}, "most_limiting_step": "The face is still slowly filling with C, of which the doses remove less than they bring."}}, "optB88-vdW": {"outcomes": {"50 to 125 °C": "no growth of Ni, with solid Al2O3 favoured", "150 °C": "no growth of Ni, with solid C favoured", "175 to 200 °C": "no growth of Ni, with solid AlN favoured; the precursor by itself deposits more if its residues can form Ni3C (which is unstable to its elements at 300 °C, and so stands for an impure film)", "225 °C": "no growth of Ni, with solid C favoured; the co-reactant by itself, from the clean face, goes on depositing its own metal; the precursor by itself deposits more if its residues can form Ni3C (which is unstable to its elements at 300 °C, and so stands for an impure film)", "250 °C": "unlimited growth, off the film's composition, with solid C favoured; the co-reactant by itself, from the clean face, goes on depositing its own metal; the precursor by itself deposits more if its residues can form Ni3C (which is unstable to its elements at 300 °C, and so stands for an impure film)", "275 to 325 °C": "unlimited growth, off the film's composition, with solid Al2O3 favoured; the co-reactant by itself, from the clean face, goes on depositing its own metal; the precursor by itself deposits more if its residues can form Ni3C (which is unstable to its elements at 300 °C, and so stands for an impure film)", "350 to 475 °C": "unlimited growth, off the film's composition, with solid C favoured; the co-reactant by itself, from the clean face, goes on depositing its own metal", "500 to 650 °C": "unlimited growth, off the film's composition, with solid Al2O3 favoured; the co-reactant by itself, from the clean face, goes on depositing its own metal"}, "°C": [100, 150, 200, 250, 300, 350, 400], "Ni in a cycle": [0, 0, 0, 0.18, 0.32, 0.25, 0.61], "Al in a cycle": [0, 0, 0.082, 1.3, 8.0, 51, 140], "Ni from the precursor alone, with no sink for its carbon": [0.024, 0, 0.021, 0.27, 0.66, 3.6, 12], "the same if its residues can form solids": [0.024, 0, 0.84, 2.0, 3.5, 4.1, 4.4], "Ni from the precursor alone, if its residues can form solids, and its carbon graphite, with no barrier": [0.024, 0.25, 0.8, 1.8, 2.9, 3.6, 4.0], "atoms from Al(CH3)3 alone, in one dose after a long exposure of the clean face": [0, 0, 0.11, 1.4, 12, 58, 140], "still_changing_in_the_last_cycle": "275 to 300 °C", "C left in broken ligands by its first dose": [11, 11, 11, 10, 7.4, 8.9, 9.4], "at_225_°C_where_the_cycles_give_no_growth": {"left_on_each_nm2": {"Al*": 15, "Al(CH3)*": 8.1, "CHC*": 3.5, "C2*": 1.1}, "most_limiting_step": "C2H2* → C2H2(g), in the dose and purge of Al(CH3)3. Its barrier on the bare face is 2.65 eV. Made ten times faster both ways, it raises the growth a few cycles later from 0.079 to 0.43, the most of 13 tried that pile up no residue. Over the last 20 of 200 more cycles the mean growth is 0.46 with that haste, and 0.079 without."}}, "RPBE": {"outcomes": {"50 to 225 °C": "no growth of Ni, with solid C favoured", "250 °C": "no growth of Ni, with solid C favoured; the co-reactant by itself, from the clean face, goes on depositing its own metal", "275 to 650 °C": "the cycles deposit an excess of the co-reactant's metal, with solid C favoured; the co-reactant by itself, from the clean face, goes on depositing its own metal"}, "°C": [100, 150, 200, 250, 300, 350, 400], "Ni in a cycle": [0, 0, 0, 0, 0, 0, 0], "Al in a cycle": [0, 0, 0, 0.26, 2.7, 20, 82], "Ni from the precursor alone, with no sink for its carbon": [0, 0, 0, 0, 0, 0, 0], "Ni from the precursor alone, if its residues can form solids, and its carbon graphite, with no barrier": [0, 0, 0, 0, 0, 0, 0], "atoms from Al(CH3)3 alone, in one dose after a long exposure of the clean face": [0, 0, 0, 0.18, 2.6, 20, 82], "C left in broken ligands by its first dose": [0, 0, 0, 0, 0, 0, 0], "at_250_°C_where_the_cycles_give_no_growth": {"left_on_each_nm2": {"Al*": 15, "Al(CH3)*": 7.5, "CHC*": 1.5, "C2*": 1.4}}}, "rev-vdW-DF2, if every adsorbate crowds every other": {"50 to 150 °C": "no growth of Ni, with solid Al2O3 favoured", "175 °C": "no growth of Ni, with solid C favoured", "200 to 250 °C": "no growth of Ni, with solid C favoured; the precursor by itself deposits more if its residues can form Ni3C (which is unstable to its elements at 300 °C, and so stands for an impure film)", "275 to 650 °C": "no growth of Ni, with solid NiAl favoured; the precursor by itself deposits more if its residues can form Ni3C (which is unstable to its elements at 300 °C, and so stands for an impure film)"}}, "one_simulated_cycle": {"about": "Cycle 10 of rev-vdW-DF2's simulation at 400 °C, on each nm². Only the largest amounts are given.", "doses": [{"dose": "Ni(dmap)2", "gases_given_off_less_taken_up": {"H2(g)": 0.082, "C2H2(g)": 0.036, "CH3N(CH3)CH2C(CH3)O(g)": 0.0052}, "left_after_its_purge": {"Al*": 15, "Al(CH3)*": 8.1, "C2*": 4.7, "C*": 0.095}}, {"dose": "Al(CH3)3", "gases_given_off_less_taken_up": {"H2(g)": 620, "C2H2(g)": 310, "Al(CH3)3(g)": -200, "CH4(g)": 0.055, "CH3(g)": 0.039}, "left_after_its_purge": {"Al*": 15, "Al(CH3)*": 8.1, "C2*": 4.7, "C*": 0.094, "CHC*": 0.053}}]}, "simulated_window_up_to_400_°C": {"rev-vdW-DF2": "none", "r²SCAN+rVV10": "none", "optB88-vdW": "none", "RPBE": "none", "agreement": "No functional has one.", "rev-vdW-DF2, if every adsorbate crowds every other": "none"}}